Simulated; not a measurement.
{"formula": "YWFe6Co5", "space_group": "Imm2", "property": "Bader charges", "method": {"name": "r²SCAN, with Bader's analysis of the density", "program": "our DFT code", "known_error": "In our tests on over 100 crystals, our DFT code's and VASP's mean charges of an element differed by 0.01 e in the median, and by about 0.3 e at most, in perchlorates, where our DFT code's match a calculation with all the electrons."}, "notes": ["Sites are numbered by element in the order of the structure's list, and are given only where an element's atoms differ by 0.05 e or more.", "A Bader charge is not an oxidation state: in a salt it's usually smaller, and in an alloy it also counts how the atoms share the space.", "Our own script averages the atoms' charges, and gives any maximum of the density on a bond between two like atoms of a non-metal or metalloid to those atoms.", "Electrons between the atoms, as in an electride, count as an atom's unless the density has a maximum there.", "The values leave out spin–orbit coupling.", "The remaining notes are on the crystal's structure and ground state.", "r²SCAN puts the magnetic metals Cr, Fe and Co too low in energy beside many of their compounds, so one that has been made can seem unstable, most of all where that element is among its competing phases.", "r²SCAN can give a metal moments that are too large, or that the real one lacks, and can choose the wrong order."], "values": {"mean_charges_e": {"Y": 1.71, "W": 0.22, "Fe": -0.09, "Co": -0.27}, "charges_of_unlike_sites_e": {"Fe1": -0.02, "Fe2": -0.14, "Fe3": -0.1, "Co1": -0.3, "Co2": -0.41, "Co3": -0.12}, "mean_basin_volumes_Å3": {"Y": 14.2, "W": 16.2, "Fe": 12.4, "Co": 13.0}}, "structure": {"cell": {"a": 4.699, "b": 8.557, "c": 8.439}, "sites": [["Y", "2a", 0, 0, 0], ["W", "2a", 0, 0, 0.3742], ["Fe", "2b", 0, 0.5, 0.2743], ["Fe", "2b", 0, 0.5, 0.7265], ["Fe", "8e", 0.2496, 0.249, 0.7545], ["Co", "2a", 0, 0, 0.6572], ["Co", "4d", 0, 0.2698, 0.5068], ["Co", "4d", 0, 0.3642, 0.0042]], "relaxed_in": "r²SCAN", "starting_structure": "a calculated one from the Materials Project"}, "ground_state": {"method": "r²SCAN", "program": "our DFT code", "energy_above_hull_meV_per_atom": 195, "magnetic_order": "ferromagnetic"}, "run_times": {"this_property": ["Our DFT code, r²SCAN single point with Bader charges (13 atoms, 540 k-points, spin-polarised): 3.5 min on 16 vCPUs (Intel Xeon)."]}}